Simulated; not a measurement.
{"formula": "Nb3VSe6", "space_group": "P6_322", "property": "surface energy and work function", "of": {"face": "(1 0 -1 0)", "terminations": ["Nb2Se4, with Nb2VSe4 at 1.74 Å beneath it as cut", "Nb2VSe4, with Nb2VSe4 at 1.76 Å beneath it as cut"]}, "method": {"name": "r²SCAN on a slab", "program": "dft", "known_error": "In our r²SCAN tests on four faces of Fe and Ni, work functions were 0.25 to 1.0 eV too low, and Fe's mean surface energy matched measurement; other magnets' are untested."}, "notes": ["The slab was started in the crystal's magnetic order, and no other was tried at the face.", "The surface stress is rough: in our test on one face of a metal, it went from 0.8 to 1.9 N/m with the mesh and the thickness.", "The moments are sizes, for each element's outermost atoms, however deep those lie. Each is within a sphere whose radius is about 0.4 of its atom's shortest bond, so a change in that bond at the face changes the value by that alone.", "The slab's two sides differ, so its energy and stress are their means, and any pair of numbers is in the order of the terminations.", "The slab is bare and stoichiometric. A learned potential (PET-OMat) chose its cut and starting positions, from which r²SCAN relaxed it, with its middle held. A reconstruction may have been missed, and no other thickness was tried.", "The remaining notes are on the crystal's structure and ground state.", "Without a U, r²SCAN can turn an insulating sulfide or selenide with moments into a metal, as r²SCAN did GaV₄S₈ in our tests, though most such metals had no gap in HSE06 either.", "r²SCAN can give a metal moments that are too large, or that the real one lacks, and can choose the wrong order."], "caution": "The crystal's structure or ground state is in some doubt; see the notes after the results.", "values": {"mean_surface_energy_J_per_m2": 1.36, "work_function_eV": [4.46, 4.4], "mean_tensile_surface_stress_averaged_over_directions_N_per_m": -0.2, "outer_atoms_move_out_from_slab_middle_A": [{"Se": 0.11, "Nb": -0.36}, {"Nb": -0.38, "V": -0.24, "Se": {"least": 0.12, "greatest": 0.22}}], "moment_within_spheres_of_topmost_atoms_μB": [{"V": 2.0}, {"V": 2.19}], "their_moment_within_spheres_in_the_crystal_μB": [{"V": 1.97}, {"V": 1.97}]}, "structure": {"cell": {"a": 6.056, "c": 12.797}, "sites": [["Nb", "2a", 0, 0, 0], ["Nb", "4f", "1/3", "2/3", 0.5001], ["V", "2c", "1/3", "2/3", 0.25], ["Se", "12i", 0.002, 0.3327, 0.8706]], "relaxed_in": "r²SCAN", "starting_structure": "a calculated one from the Materials Project", "slab": {"atoms": 40, "thickness_A": 10.5, "surface_cell": {"a": 6.06, "b": 12.8, "gamma": 90.0}}}, "ground_state": {"method": "r²SCAN", "program": "dft", "energy_above_hull_meV_per_atom": 0, "magnetic_order": "ferromagnetic", "kind_of_order_is_decided_in_this_method": false}, "notes_on_the_results": {"notes": ["The cut breaks 10.3 Nb–Nb (3.50 Å), 10.3 Nb–Se (2.60 to 2.62 Å) and 2.6 V–Se (2.55 Å) bonds per nm², for the two new faces together.", "Another cut of this face gives 1.25 J/m².", "Another cut of this face gives 1.34 J/m².", "The remaining notes are on the crystal's structure and ground state.", "The magnetic order is undecided, since the lowest states are too close to rank with confidence."]}, "run_times": {"this_property": ["The learned potential PET-OMat, first guess at the structure, which DFT may not use (20 atoms): 15 s on 4 vCPUs (AMD EPYC).", "The learned potential PET-OMat, screening and relaxations of candidate slabs, 3 runs (at most 96 atoms): from 33 s (1 face) to 2.0 min (9 faces) on 16 vCPUs, summing to 3.5 min.", "r²SCAN relaxation in a fixed cell, 7 runs (spin-polarised, cell with vacuum): from 74 s (20 atoms, 36 k-points, 4 steps) to 14 min (60 atoms, 18 k-points, 8 steps) on 16 vCPUs (Intel Xeon), summing to 47 min.", "r²SCAN single point, 11 runs (spin-polarised): from 53 s (20 atoms, 81 k-points, cell with vacuum) to 9.8 min (60 atoms, 36 k-points, cell with vacuum) on 16 vCPUs (Intel Xeon), summing to 55 min.", "Together these used 28 vCPU-hours.", "These runs were for 7 cuts of its faces together."]}}